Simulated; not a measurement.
{"formula": "FeIrTe4", "space_group": "P2_1/c", "property": "relaxed structure and formation energy", "method": {"name": "r²SCAN", "program": "our DFT code", "known_error": "On magnetic metals in our tests, it missed measured formation enthalpies by 0.08 eV per atom and volumes by 2% on average. Its competing phases and elements may have used any of our builds. Put on one zero, their energies agreed within 0.13 meV per atom in nine of ten, but about one magnetic run in fifty ended in another state."}, "notes": ["A learned potential took the relaxation's first steps, and DFT finished it. No distortion of lower symmetry was looked for, except any that an order of spins or orbitals brings, so the crystal may be unstable against one.", "The values with spin–orbit coupling rest on a further run, with no atom moved and the spins started along c. All the others leave it out. In our tests on six compounds, our DFT code and VASP differed by 0.01 eV per atom on average in the coupling's effect on the formation energy.", "The hull is built from a list of measured and predicted phases of these elements, in the same method. Most of those were relaxed by a learned potential and then loosely by DFT, which in a few left the potential's cell as it was.", "In our tests the cohesive energies of 22 transition metals missed by 0.4 eV per atom on average, and a compound carries its elements' errors in proportion.", "The states at the Fermi level are averaged over about 0.1 eV.", "A label such as Te1 counts that element's sites, in the structure's order.", "Our list of phases has no other structure of this formula, so none was compared.", "r²SCAN can give a metal moments that are too large, or that the real one lacks, and can choose the wrong order."], "caution": "Some of these results are doubtful; see the notes after them.", "structure": {"cell": {"a": 6.576, "b": 6.509, "c": 6.516, "beta": 91.31}, "sites": [["Ir", "2a", 0, 0, 0], ["Fe", "2d", 0.5, 0, 0.5], ["Te", "4e", 0.1277, 0.1301, 0.6337], ["Te", "4e", 0.3708, 0.627, 0.6258]], "relaxed_in": "r²SCAN", "before_relaxation": {"source": "a guess, made by putting other elements into a structure that a learned potential had relaxed, and scaling its cell", "space_group": "P2_1/c", "cell": {"a": 6.35, "b": 6.379, "c": 6.384, "beta": 90.39}, "sites": [["Ir", "2a", 0, 0, 0], ["Fe", "2d", 0.5, 0, 0.5], ["Te", "4e", 0.1285, 0.1335, 0.6333], ["Te", "4e", 0.3664, 0.6282, 0.6276]]}}, "values": {"formation_energy_eV_per_atom": -0.185, "energy_above_hull_meV_per_atom": 60, "cohesive_energy_eV_per_atom": 3.66, "band_gap_eV": 0.0, "states_at_fermi_level_per_eV_per_atom": 0.14, "unenhanced_sommerfeld_coefficient_mJ_per_K2_per_mol_of_atoms": 0.34, "density_g_per_cm3": 9.03, "volume_Å3_per_atom": 23.24, "magnetic_order": "ferromagnetic", "kind_of_order_is_decided_in_this_method": false, "net_moment_μB_per_formula_unit": 2.85, "formation_energy_with_spin_orbit_eV_per_atom": -0.17, "band_gap_with_spin_orbit_eV": 0.0, "states_at_fermi_level_with_spin_orbit_per_eV_per_atom": 0.15, "dimensions_of_bonding": 3, "is_polar": false, "nearest_neighbours_Å": {"Ir–Te": 2.68, "Fe–Te": 2.69}, "neighbours": {"Ir": "6 Te (2 at 2.68 and 4 at 2.69 Å) [IrTe₆ octahedron, angles 84 to 96°]", "Fe": "6 Te (2 at 2.69, 2 at 2.71 and 2 at 2.75 Å) [FeTe₆ octahedron, angles 83 to 97°]", "Te1": "2 Ir at 2.69 Å, 1 Fe at 2.75 Å and 1 Te at 2.93 Å", "Te2": "1 Ir at 2.68 Å, 2 Fe at 2.69 and 2.71 Å and 1 Te at 2.90 Å"}, "lowest_mixture_of_other_formulas": [{"formula": "IrTe3", "space_group": "P2_1/c", "share_of_atoms": 0.667, "formation_energy_eV_per_atom": -0.301, "structure_is_by_analogy": true}, {"formula": "FeTe", "space_group": "Cmme", "share_of_atoms": 0.333, "formation_energy_eV_per_atom": -0.134, "structure_is_from": "the Materials Project"}], "energy_above_that_mixture_meV_per_atom": 60}, "notes_on_the_results": {"notes": ["Through its 6 Te, Ir shares corners with 4 Ir (Ir–Te–Ir 118°) and 8 Fe. Through its 6 Te, Fe shares corners with 8 Ir and 4 Fe (Fe–Te–Fe 117°).", "The formation energy is relative to ferromagnetic bcc Fe, fcc Ir and trigonal Te.", "The magnetic order is undecided, since the lowest states are too close to rank with confidence.", "Its electrons could fill whole bands, but these overlap the next by at least 0.73 eV."]}, "run_times": {"relaxation_and_ground_state": ["The learned potential PET-OMat, first guess at the structure, which DFT may not use (12 atoms): 10 s on 4 vCPUs (AMD EPYC).", "Our DFT code, r²SCAN single point, 2 runs (12 atoms): 35 s (36 k-points, spin-polarised) and 44 s (180 k-points, light settings) on 4 vCPUs (Intel Xeon).", "Our DFT code, r²SCAN single point, 32 runs (spin-polarised): from 11 s (12 atoms, 144 k-points, light settings) to 2.9 min (24 atoms, 100 k-points, light settings) on 16 vCPUs, summing to 31 min.", "Our DFT code, r²SCAN relaxation, 4 runs (spin-polarised): from 25 s (12 atoms, 150 k-points, 6 steps) to 3.1 min (24 atoms, 64 k-points, 4 steps) on 16 vCPUs, summing to 6.1 min.", "Our DFT code, r²SCAN single point with band energies (12 atoms, 320 k-points, bands at 236 k-points, spin-polarised): 83 s on 16 vCPUs (Intel Xeon).", "Our DFT code, r²SCAN single point with density of states (12 atoms, 90 k-points, 720-point k-mesh for the density of states, spin-polarised): 18 s on 16 vCPUs (AMD EPYC).", "Our DFT code, r²SCAN+SOC single point with density of states (12 atoms, 90 k-points, 720-point k-mesh for the density of states): 6.0 min on 16 vCPUs (Intel Xeon).", "Together these used 12 vCPU-hours."]}}